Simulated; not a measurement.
{"formula": "SrSn4Te6", "space_group": "P1", "property": "Mössbauer parameters", "of": {"nucleus": "119Sn"}, "method": {"name": "r²SCAN+rVV10", "program": "dft", "known_error": "In our tests its isomer shifts missed 27 measured ones by 0.12 mm/s on average, and its splittings were typically a quarter off, and too large for tin(II)."}, "notes": ["The parameters are for atoms at rest. Velocities are for the γ ray of 23.87 keV. The splitting has the sign of eQVzz, for the excited level's tabulated quadrupole moment Q of −132 mb (Stone, IAEA, INDC(NDS)-0833, 2021). A site's number counts its element's sites in the structure's order.", "The isomer shift is against CaSnO₃ or SnO₂, from the density at the nucleus by a straight line that is fitted to the measured shifts of 27 sites. How well it ranks similar crystals hasn't been tested.", "Spin–orbit coupling is left out, which can move the gradients at and beside Sn and Te. In our tests it moved some heavy elements' by next to nothing, and Bi's in Bi₂Se₃ by over half."], "caution": "The crystal's structure or ground state is in some doubt; see the notes after the results.", "values": {"sites": {"Sn1": {"isomer_shift_mm_per_s": 2.31, "quadrupole_splitting_mm_per_s": 0.84, "Vzz_1e21_V_per_m2": -9.99, "asymmetry": 0.35, "Vzz_axis": "at 14° to its shortest bond (to Te)"}, "Sn2": {"isomer_shift_mm_per_s": 3.43, "quadrupole_splitting_mm_per_s": -1.03, "Vzz_1e21_V_per_m2": 11.8, "asymmetry": 0.6, "Vzz_axis": "at 82° to its shortest bond (to Te)"}, "Sn3": {"isomer_shift_mm_per_s": 3.37, "quadrupole_splitting_mm_per_s": 0.4, "Vzz_1e21_V_per_m2": -4.44, "asymmetry": 0.75, "Vzz_axis": "at 35° to its shortest bond (to Te)"}, "Sn4": {"isomer_shift_mm_per_s": 3.16, "quadrupole_splitting_mm_per_s": 1.02, "Vzz_1e21_V_per_m2": -12.0, "asymmetry": 0.39, "Vzz_axis": "at 67° to its shortest bond (to Te)"}}, "mean_isomer_shift_mm_per_s": 3.07}, "structure": {"cell": {"a": 6.584, "b": 6.506, "c": 9.455, "alpha": 77.3, "beta": 76.31, "gamma": 83.43}, "sites": [["Sr", "1a", 0, 0, 0], ["Sn", "1a", 0.0875, 0.5368, 0.6503], ["Sn", "1a", 0.3386, 0.1929, 0.2315], ["Sn", "1a", 0.5983, 0.0577, 0.6539], ["Sn", "1a", 0.7262, 0.6356, 0.3169], ["Te", "1a", 0.0817, 0.5087, 0.947], ["Te", "1a", 0.1524, 0.1049, 0.6283], ["Te", "1a", 0.2738, 0.721, 0.3397], ["Te", "1a", 0.5085, 0.9309, 0.0021], ["Te", "1a", 0.6497, 0.5893, 0.6433], ["Te", "1a", 0.7489, 0.1799, 0.314]], "relaxed_in": "r²SCAN+rVV10", "starting_structure": "a calculated one from the Alexandria database"}, "ground_state": {"method": "r²SCAN+rVV10", "program": "dft", "energy_above_hull_meV_per_atom": 101, "magnetic_order": "none"}, "notes_on_the_results": {"notes": ["By Löwdin's projections, Sn1's valence shell holds 1.53 s and 2.23 p electrons, of which the p orbital along the axis of Vzz holds 0.79 electrons, and the two across it 0.72 each on average; Sn2's valence shell holds 1.86 s and 1.91 p electrons, of which the p orbital along the axis of Vzz holds 0.55 electrons, and the two across it 0.68 each on average; Sn4's valence shell holds 1.77 s and 2.05 p electrons, of which the p orbital along the axis of Vzz holds 0.80 electrons, and the two across it 0.63 each on average. These counts move charge from anions to cations, so they compare only between sites with like neighbours, and to about 0.03 electron. In our tests an imbalance of under 0.2 electron followed the gradient poorly. In a few test crystals an s electron was worth about +3.6 mm/s of shift, and a p electron −0.4.", "The remaining notes are on the crystal's structure and ground state.", "The crystal's relaxation moved far from the starting structure.", "In r²SCAN+rVV10, a gap as narrow as this crystal's is often half the real one, or less."]}, "run_times": {"this_property": ["r²SCAN+rVV10 single point with electric field gradients (11 atoms, 120 k-points): 24 s on 16 vCPUs (AMD EPYC).", "r²SCAN+rVV10 single point (11 atoms, 120 k-points): 34 s on 16 vCPUs (AMD EPYC).", "Together these used 15 vCPU-minutes."]}}